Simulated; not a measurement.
{"material": "Pd2Al3", "space_group": "P-3m1 (164)", "method": "Plane-wave PAW DFT in our DFT code, on a perfect, fully ordered crystal, which may really be disordered, or stable only at another pressure or temperature. The main method, r²SCAN, relaxed it at 0 K within its space group, and searched its primitive cell for a lower electronic or magnetic state. Its Fermi surface is in r²SCAN, PBEsol, LAK (the meta-GGA of Lebeda, Aschebrock and Kümmel), HSE06 and r²SCAN with spin–orbit coupling, all from that structure and any moments, with no further search. Spin–orbit coupling is left out unless it's named. The interpolated bands were cut into sheets at a row of energies, for a thermal mean at 295 K, and Chambers's formula was summed over the electrons' semiclassical orbits on them, without magnetic breakdown. Except in any section on phonons, the scattering isn't calculated. Every state is assumed to have either the same mean free path λ or the same relaxation time, whose size then cancels from the weak-field Hall coefficient.", "definitions": "The Hall tensor R is that of E = (R B) × J, and is negative for electrons. Its mean is a third of its trace. The Hall density is 1/|eR|, from that mean, and counts the carriers only for a single round pocket. ρλ is the resistivity times an equal path, and its mean is that of the mean conductivity. The Hall mobility is the size of the mean R over the mean resistivity, so in an anisotropic metal it mixes directions. It's left out where the anisotropy is extreme, or puts it above the mobility for every choice of axes. The ballistic conductance is per area of the named plane. x lies along a, y in the plane of a and b, and z at right angles to both.", "tests": "Our tests, as shares of a Hall tensor's largest component (or of 0.5e-10 m³/C, if that is more), for assumed scattering: in the main method, finer meshes and sheets moved about 4,000 metals' tensors at 0 K by a median 0.3%, about one in 100 by over 10%, and the worst by 56%. Our own sum over the triangles stands in for the orbits where the usual sheets failed, where ρλ differs over tenfold between directions, or where the tensors at 0 and 295 K lie very far apart. In PBEsol, VASP with BoltzTraP2 repeated 131 cells of up to 8 atoms within a median 2.5% for equal paths and 5% for equal times, though a tenth were over about 20% off, and the worst 73%. The finer settings moved the mean transverse magnetoresistance at 100 T nm by a median 0.3% of itself and up to 20%, where it's over 0.001%. HSE06's k-mesh is twice as coarse as the others', and neither it nor the phonons' meshes were tested.", "lab_check": "Our Hall coefficients missed their lab check, which was fixed beforehand for equal paths. In 15 nonmagnetic compounds at room temperature, two of them silicides and none an aluminide, the main method's differed from the measured ones by a median 59%, with one sign wrong, and 5 of 14 elements' signs were wrong too. For equal times the compounds' differed by 57%, with no sign wrong. With the phonons' own scattering they differed by 39%, with no sign wrong, in the 14 that gave a value. Most of the measurements are of films or were read off figures, and three doubtful ones were left out. Other studies of three of our worst misses, which we looked for only afterwards, differ from those used by up to tenfold and lie nearer to ours, so these figures may overstate our errors up to twofold.", "series": ["The Al–Pd system: Hall coefficients", "Crystals in P-3m1 with 1+2 Al and 2 X in the primitive cell: Hall coefficients"], "doubts": ["Some of these results are doubtful; see the notes after them."], "with_the_phonons'_scattering": {"method": "The linearised Boltzmann equation was solved at 295 K, at each functional's own 0 K lattice and without spin–orbit coupling, with harmonic phonons and their couplings from density-functional perturbation theory. It leaves out thermal expansion, anharmonicity, defects and all other scattering. The mean free path is ρλ over the resistivity, averaged over three axes.", "by_method": {"r²SCAN": {"Hall_coefficient_1e-10_m3_C": {"field along a": 2.59, "field along c": 3.91, "mean": 3.03}, "resistivity_uohm_cm": {"along a": 5.57, "along c": 7.71, "mean": 6.14}, "mean_free_path_nm": 24.0, "Hall_mobility_cm2_V_s": 49.0, "cell_lengths_A": [4.218, 4.218, 5.162]}}, "the_resistivity's_lab_check": "This method missed its lab check. At room temperature the main method differed from the measured phonon-limited resistivities of 10 compounds by a factor of 1.6 on average (7 too low). Studies of one compound can differ by 70%. It differed from 16 less certain values, most of which include defects' resistance, by a factor of 1.9 on average (15 too low)."}, "Hall_coefficient_at_295_K_for_assumed_scattering_1e-10_m3_C": {"r²SCAN": {"equal_mean_free_paths": {"field along a": 1.96, "field along c": 3.27, "mean": 2.39}, "equal_relaxation_times": {"field along a": 2.92, "field along c": 3.94, "mean": 3.26}}, "PBEsol": {"equal_mean_free_paths": {"field along a": 1.8, "field along c": 3.03, "mean": 2.21}, "equal_relaxation_times": {"field along a": 2.65, "field along c": 3.69, "mean": 3.0}}, "LAK": {"equal_mean_free_paths": {"field along a": 2.12, "field along c": 3.47, "mean": 2.57}, "equal_relaxation_times": {"field along a": 3.05, "field along c": 4.13, "mean": 3.41}}, "HSE06": {"equal_mean_free_paths": {"field along a": 1.87, "field along c": 3.15, "mean": 2.29}, "equal_relaxation_times": {"field along a": 2.65, "field along c": 3.74, "mean": 3.02}}, "r²SCAN with spin–orbit coupling": {"equal_mean_free_paths": {"field along a": 1.93, "field along c": 3.31, "mean": 2.39}, "equal_relaxation_times": {"field along a": 2.83, "field along c": 3.99, "mean": 3.22}}}, "its_mean_for_equal_paths": {"sign": "All 5 methods with a value have it positive, though they share that assumption.", "range_across_methods_1e-10_m3_C": 0.36, "as_percent_of_their_mean_size": 15.0}, "from_that_mean": {"r²SCAN": {"sign": "as of holes", "Hall_density_1e22_per_cm3": 2.61, "Hall_density_per_atom": 0.415, "Hall_mobility_for_each_nm_of_path_cm2_V_s": 1.64}, "PBEsol": {"sign": "as of holes", "Hall_density_1e22_per_cm3": 2.82, "Hall_density_per_atom": 0.449, "Hall_mobility_for_each_nm_of_path_cm2_V_s": 1.56}, "LAK": {"sign": "as of holes", "Hall_density_1e22_per_cm3": 2.43, "Hall_density_per_atom": 0.386, "Hall_mobility_for_each_nm_of_path_cm2_V_s": 1.73}, "HSE06": {"sign": "as of holes", "Hall_density_1e22_per_cm3": 2.72, "Hall_density_per_atom": 0.433, "Hall_mobility_for_each_nm_of_path_cm2_V_s": 1.6}, "r²SCAN with spin–orbit coupling": {"sign": "as of holes", "Hall_density_1e22_per_cm3": 2.61, "Hall_density_per_atom": 0.415, "Hall_mobility_for_each_nm_of_path_cm2_V_s": 1.63}}, "by_band_in_r²SCAN_for_equal_paths": {"about": "The bands near the Fermi level, upwards in energy, but for those with next to no part. Two that a screw axis sticks together on a face of the zone count as one.", "bands": [{"percent_of_the_conductivity": 18.1, "part_of_the_mean_Hall_coefficient_1e-10_m3_C": 1.1}, {"percent_of_the_conductivity": 31.1, "part_of_the_mean_Hall_coefficient_1e-10_m3_C": 1.03}, {"percent_of_the_conductivity": 43.1, "part_of_the_mean_Hall_coefficient_1e-10_m3_C": 1.28}, {"percent_of_the_conductivity": 7.7, "part_of_the_mean_Hall_coefficient_1e-10_m3_C": -1.02}]}, "magnetoresistance": {"about": "The rise of the resistivity in a field, in % and to no finer than 0.001, for equal paths. It depends only on the field times the path. A mean is over fields and currents along x, y and z. These values have no lab check.", "transverse_mean": {"r²SCAN": {"100 T nm": 0.87, "1000 T nm": 26.0}, "PBEsol": {"100 T nm": 0.92, "1000 T nm": 28.0}, "LAK": {"100 T nm": 0.87, "1000 T nm": 25.0}, "HSE06": {"100 T nm": 0.91, "1000 T nm": 27.0}, "r²SCAN with spin–orbit coupling": {"100 T nm": 0.72, "1000 T nm": 25.0}}, "longitudinal_mean": {"r²SCAN": {"100 T nm": 0.36, "1000 T nm": 7.2}, "PBEsol": {"100 T nm": 0.4, "1000 T nm": 7.9}, "LAK": {"100 T nm": 0.36, "1000 T nm": 7.0}, "HSE06": {"100 T nm": 0.41, "1000 T nm": 7.7}, "r²SCAN with spin–orbit coupling": {"100 T nm": 0.27, "1000 T nm": 6.5}}, "in_r²SCAN_at_100_T_nm": {"field along x": {"current along x": 0.27, "current along y": 0.52, "current along z": 1.6}, "field along y": {"current along x": 0.52, "current along y": 0.27, "current along z": 1.6}, "field along z": {"current along x": 0.47, "current along y": 0.47, "current along z": 0.53}}}, "Fermi_surface": {"r²SCAN": {"rho_lambda_1e-16_ohm_m2": {"along a": 12.9, "along c": 19.6, "mean": 14.6}, "mean_speed_1e5_m_s": 10.4, "ballistic_conductance_1e15_S_m2": {"(0001)": 0.433, "(10-10)": 0.551, "(11-20)": 0.543, "(10-11)": 0.523}}, "PBEsol": {"rho_lambda_1e-16_ohm_m2": {"along a": 12.6, "along c": 18.6, "mean": 14.1}, "mean_speed_1e5_m_s": 9.81, "ballistic_conductance_1e15_S_m2": {"(0001)": 0.453, "(10-10)": 0.566, "(11-20)": 0.556, "(10-11)": 0.54}}, "LAK": {"rho_lambda_1e-16_ohm_m2": {"along a": 13.2, "along c": 20.1, "mean": 14.9}, "mean_speed_1e5_m_s": 10.5, "ballistic_conductance_1e15_S_m2": {"(0001)": 0.423, "(10-10)": 0.54, "(11-20)": 0.533, "(10-11)": 0.513}}, "HSE06": {"rho_lambda_1e-16_ohm_m2": {"along a": 12.8, "along c": 19.2, "mean": 14.4}, "mean_speed_1e5_m_s": 11.6, "ballistic_conductance_1e15_S_m2": {"(0001)": 0.442, "(10-10)": 0.559, "(11-20)": 0.549, "(10-11)": 0.532}}, "r²SCAN with spin–orbit coupling": {"rho_lambda_1e-16_ohm_m2": {"along a": 13.0, "along c": 20.2, "mean": 14.7}, "mean_speed_1e5_m_s": 10.3, "ballistic_conductance_1e15_S_m2": {"(0001)": 0.423, "(10-10)": 0.547, "(11-20)": 0.54, "(10-11)": 0.517}}}, "at_0_K": {"Hall_coefficient_1e-10_m3_C": {"r²SCAN": {"equal_mean_free_paths": {"field along a": 1.95, "field along c": 3.27, "mean": 2.39}, "equal_relaxation_times": {"field along a": 2.92, "field along c": 3.94, "mean": 3.26}}}, "largest_change_of_a_component_with_finer_meshes_and_sheets_in_r²SCAN": {"equal_mean_free_paths": {"1e-10_m3_C": 0.003, "percent_of_the_largest_component": 0.1}, "equal_relaxation_times": {"1e-10_m3_C": 0.004, "percent_of_the_largest_component": 0.1}}}, "copper_calculated_likewise": {"Hall_coefficient_at_295_K_1e-10_m3_C": {"with_the_phonons'_scattering": {"r²SCAN": -0.399, "PBEsol": -0.389, "RPBE": -0.477}, "equal_mean_free_paths": {"r²SCAN": -0.357, "PBEsol": -0.358, "LAK": -0.35, "HSE06": -0.375}, "equal_relaxation_times": {"r²SCAN": -0.452, "PBEsol": -0.453, "LAK": -0.444, "HSE06": -0.472}}, "transverse_magnetoresistance_at_100_T_nm_percent": {"r²SCAN": 0.027, "PBEsol": 0.027, "LAK": 0.027, "HSE06": 0.028}}, "structure_in_r²SCAN": {"conventional_cell": {"lengths_A": [4.2179, 4.2179, 5.1622], "angles_deg": [90.0, 90.0, 120.0]}, "primitive_vectors_A": [[4.2179, 0.0, 0.0], [-2.109, 3.6528, 0.0], [0.0, 0.0, 5.1622]], "fractional_sites": [["Al", 0.0, 0.0, 0.0], ["Al", 0.3333, 0.6667, 0.6458], ["Al", 0.6667, 0.3333, 0.3542], ["Pd", 0.3333, 0.6667, 0.157], ["Pd", 0.6667, 0.3333, 0.843]]}, "notes_on_the_results": {"doubts": ["In HSE06 the program warned of a possible lower state, with a gap or unpaired spins, though true metals can get that warning too. None was searched for."]}, "run_times": ["r²SCAN relaxation of the crystal, with a search for lower electronic states, in our DFT code (5 atoms): 51 s on 16 vCPUs (AMD EPYC).", "r²SCAN Fermi sheets at 295 K, with their orbits in a magnetic field, in our DFT code (5 atoms): 120 s on 16 vCPUs (AMD EPYC).", "r²SCAN Fermi sheets at 0 K, with their orbits in a magnetic field, in our DFT code, 2 runs (5 atoms): 25 to 28 s each on 16 vCPUs (AMD EPYC, Intel Xeon).", "PBEsol Fermi sheets at 295 K, with their orbits in a magnetic field, in our DFT code (5 atoms): 68 s on 16 vCPUs (AMD EPYC).", "LAK Fermi sheets at 295 K, with their orbits in a magnetic field, in our DFT code (5 atoms): 86 s on 16 vCPUs (Intel Xeon).", "HSE06 Fermi sheets at 295 K, with their orbits in a magnetic field, in our DFT code (5 atoms): 129 s on 16 vCPUs (Intel Xeon).", "r²SCAN with spin–orbit coupling Fermi sheets at 295 K, with their orbits in a magnetic field, in our DFT code (5 atoms): 147 s on 16 vCPUs (Intel Xeon).", "r²SCAN phonons and their Hall coefficient, in our DFT code (5 atoms): 596 s on 32 vCPUs (Intel Xeon)."]}